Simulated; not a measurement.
{"formula": "Ca2Pd3Ge", "space_group": "R-3m", "property": "surface energy and work function", "of": {"face": "(1 0 -1 1)", "termination": "half a plane of Pd, with Ca at 0.58 Å beneath it as cut"}, "method": {"name": "r²SCAN on a slab", "program": "dft", "known_error": "In our r²SCAN tests, work functions were 0.2 eV too low on average and up to 0.7 (37 faces of 16 crystals), and five elements' mean surface energies within 21% of measurement; compounds' are untested."}, "notes": ["The surface stress is rough: in our test on one face of a metal, it went from 0.8 to 1.9 N/m with the mesh and the thickness.", "The cut leaves half of one plane on each side, and a face that ends in a whole plane can have very different values.", "The cut breaks 28.2 Ca–Pd (3.00 to 3.22 Å), 12.1 Ca–Ca (3.16 to 3.38 Å), 8.1 Ca–Ge (3.28 Å), 8.1 Pd–Pd (2.81 Å) and 4.0 Pd–Ge (2.62 Å) bonds per nm², for the two new faces together.", "The slab is bare and stoichiometric. A learned potential (PET-OMat) chose its cut and starting positions, from which r²SCAN relaxed it. A reconstruction may have been missed, and no other thickness was tried."], "structure": {"cell": {"a": 5.614, "c": 12.318}, "sites": [["Ca", "6c", 0, 0, 0.3716], ["Pd", "9d", 0.5, 0, 0.5], ["Ge", "3a", 0, 0, 0]], "relaxed_in": "r²SCAN", "starting_structure": "a calculated one from the Materials Project", "slab": {"atoms": 36, "thickness_A": 13.6, "surface_cell": {"a": 5.61, "b": 8.83, "gamma": 90.0}}}, "values": {"surface_energy_J_per_m2": 1.09, "work_function_eV": 2.8, "tensile_surface_stress_averaged_over_directions_N_per_m": 2.2, "outer_atoms_move_out_from_slab_middle_A": {"Pd": -0.16}}, "ground_state": {"method": "r²SCAN", "program": "dft", "energy_above_hull_meV_per_atom": 0, "magnetic_order": "none"}, "notes_on_the_results": {"notes": ["Another cut of this face gives 1.12 J/m², as the mean of its two sides."]}, "run_times": {"this_property": ["The learned potential PET-OMat, first guess at the structure, which DFT may not use (6 atoms): 4 s on 4 vCPUs (AMD EPYC).", "The learned potential PET-OMat, screening and relaxations of candidate slabs, 4 runs (at most 112 atoms): from 39 s (1 face) to 2.7 min (12 faces) on 16 vCPUs, summing to 4.8 min.", "r²SCAN relaxation in a fixed cell, 6 runs (cell with vacuum): from 33 s (24 atoms, 49 k-points, 5 steps) to 88 s (48 atoms, 28 k-points, 6 steps) on 16 vCPUs, summing to 6.1 min.", "r²SCAN single point, 6 runs: from 26 s (24 atoms, 100 k-points, cell with vacuum) to 79 s (48 atoms, 60 k-points, cell with vacuum) on 16 vCPUs (AMD EPYC), summing to 4.8 min.", "r²SCAN single point, 6 runs: from 28 s (6 atoms, 1,600 k-points) to 5.0 min (48 atoms, 55 k-points, cell with vacuum) on 4 vCPUs, summing to 12 min.", "Together these used 5.0 vCPU-hours.", "These runs were for 6 cuts of its faces together."]}}